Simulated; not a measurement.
{"formula": "MnCo4Zn2", "space_group": "Cmmm", "property": "plasma frequency and Fermi velocity", "method": {"name": "r²SCAN", "program": "The DFT code and BoltzTraP2 26.3.1", "known_error": "In our tests on 28 metals, its plasma frequencies missed the measured ones by 13% in the median and were mostly too high, most of all in the magnets Fe and FeSn, at 1.7 and 2.6 times the measured."}, "notes": ["BoltzTraP2 interpolated the bands from 1224 irreducible k-points. The sums over the Fermi surface are at 300 K, without spin–orbit coupling. The plasma frequency is Drude's, unscreened. All electrons are taken to have one mean free path λ, which isn't calculated. Correlations that make electrons heavier are left out.", "These are the figures of the magnetic order that is given, and can change much with that order.", "The remaining notes are on the crystal's structure and ground state.", "r²SCAN puts the magnetic metals Cr, Fe and Co too low in energy beside many of their compounds, so one that has been made can seem unstable, most of all where that element is among its competing phases.", "r²SCAN can give a metal moments that are too large, or that the real one lacks, and can choose the wrong order."], "values": {"plasma_frequency_eV": 5.62, "rms_fermi_velocity_1e5_m_per_s": 4.65, "resistivity_times_mean_free_path_1e-16_ohm_m2": 10.4, "lowest_plasma_frequency_eV": 5.59, "highest_plasma_frequency_eV": 5.66, "resistivity_times_mean_free_path_along_best_axis_1e-16_ohm_m2": 9.2, "resistivity_times_mean_free_path_along_worst_axis_1e-16_ohm_m2": 13.3, "spin_polarisation_of_current_percent": 74}, "structure": {"cell": {"a": 2.801, "b": 21.91, "c": 2.844}, "sites": [["Mn", "2a", 0, 0, 0], ["Co", "4i", 0, 0.1283, 0], ["Co", "4j", 0, 0.4301, 0.5], ["Zn", "4j", 0, 0.3001, 0.5]], "relaxed_in": "r²SCAN", "starting_structure": "a calculated one from the Alexandria database"}, "ground_state": {"method": "r²SCAN", "program": "dft", "energy_above_hull_meV_per_atom": 86, "magnetic_order": "ferromagnetic"}, "notes_on_the_results": {"notes": ["The plasma frequency is 5.66 eV along a, 5.62 along b and 5.59 along c, with a root mean square of 5.62.", "The resistivity times λ is 9.20 × 10⁻¹⁶ Ω m² along c, 9.46 along a and 13.3 along b, with a harmonic mean of 10.4.", "The mean plasma frequency is 5.25 eV for the majority spin and 2.02 eV for the minority spin, which add in squares. In these sums the two spins have 0.15 and 0.55 states per eV and atom, with root-mean-square velocities of 9.33 and 1.89 × 10⁵ m/s. With one relaxation time, the current's spin polarisation is 74%, in favour of the majority spin."]}, "run_times": {"this_property": ["r²SCAN single point with band energies, 7 runs (7 atoms, 1,120 k-points, spin-polarised): from 22 s (bands at 408 k-points) to 32 s (bands at 320 k-points) on 16 vCPUs, summing to 3.0 min.", "BoltzTraP2, band interpolation and Boltzmann transport, 3 runs (7 atoms): from 33 s (16 bands, 189 irreducible k-points) to 43 s (17 bands, 1,224 irreducible k-points) on 4 vCPUs (Intel Xeon), summing to 1.8 min.", "Together these used 56 vCPU-minutes."]}}